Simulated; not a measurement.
{"formula": "Na2FeH2F8", "space_group": "C2/m", "property": "orbital make-up of the electronic states", "method": {"name": "r²SCAN+U (U = 2.5 eV on Fe), with Löwdin's projections of the states", "program": "our DFT code", "known_error": "In our tests on eleven compounds of Cr to Ni, VASP's U, which acts on other orbitals than our DFT code's, gave the d states 1 to 9 points more of the valence edge, in one made the lowest empty state another band's, and moved the d states' centre up by up to 0.4 eV and the anion's p down by up to 0.6 in the five where those were compared, while another choice of orbitals often changes a share by 10 to 60% of itself."}, "notes": ["Our DFT code projects the states on free atoms' orbitals, made orthogonal by Löwdin's method, and our own script averages over energy, so counts and shares are approximate.", "A shell's centre is the mean energy of the middle 80% of its filled states, over all its element's atoms, and its marks are the means around their 10% and 90% points. Its count includes its share of the bonds, so a formally empty shell has one too.", "What a shell has below the lowest energy that is counted, as in the 2s bands of N, O and F, is left out, so its count can be short.", "Energies are from the valence-band top, and states are counted down to −12 eV. A shell may have gaps between its marks, so its centre is a mean and needn't be a level. Weight in a distant band can pull a mark far out, and the centre too.", "The U lowers the filled states of the shell that it acts on and raises the empty ones, so these figures depend on its size.", "The shares of the highest filled and the lowest empty state are means over any states that are degenerate with them. Those within 0.3 eV can differ, since a flatter band nearby can outweigh that state.", "The rest of the states lies in shells that aren't named, such as most elements' outer s, or in no orbital, as between the atoms. Most metals' empty p shells aren't projected on, so their neighbours' counts and shares take in part of that weight.", "The remaining notes are on the crystal's structure and ground state.", "In our tests on five chlorides and bromides, the gap in r²SCAN with a U was up to 1.5 eV too narrow. We have tested no fluoride, whose gap may be several eV too narrow.", "r²SCAN+U can choose the wrong magnetic order, or give one to a crystal that really has none."], "caution": "The crystal's structure or ground state is in some doubt; see the notes after the results.", "values": {"filled_shells": {"Fe 3d": {"electrons_per_atom": 5.4, "centre_eV": -5.64, "lower_mark_eV": -6.9, "upper_mark_eV": -2.0}, "H 1s": {"electrons_per_atom": 0.3, "centre_eV": -5.79, "lower_mark_eV": -6.3, "upper_mark_eV": -4.9}, "F 2p": {"electrons_per_atom": 5.6, "centre_eV": -2.34, "lower_mark_eV": -5.0, "upper_mark_eV": -1.1}}, "shares_within_0.3_eV_of_the_valence_band_top_percent": {"F 2p": 74, "Fe 3d": 24, "the rest": 2}, "shares_within_0.3_eV_of_the_conduction_band_bottom_percent": {"F 2p": 58, "Fe 3d": 39, "the rest": 3}, "shares_of_the_highest_filled_state_percent": {"F 2p": 75, "Fe 3d": 23, "the rest": 1}, "shares_of_the_lowest_empty_state_percent": {"F 2p": 57, "Fe 3d": 39, "the rest": 3}, "other_spins_edge_below_the_valence_band_top_eV": 0.79, "other_spins_edge_above_the_conduction_band_bottom_eV": 1.63, "top_and_bottom_have_opposite_spins": false}, "structure": {"cell": {"a": 7.413, "b": 7.777, "c": 5.422, "beta": 115.45}, "sites": [["Na", "4g", 0, 0.2604, 0], ["Fe", "2c", 0, 0, 0.5], ["H", "4i", 0.3414, 0, 0.2691], ["F", "4i", 0.1467, 0, 0.2708], ["F", "4i", 0.457, 0, 0.2273], ["F", "8j", 0.158, 0.1624, 0.7199]], "relaxed_in": "r²SCAN+U (U = 2.5 eV on Fe)", "starting_structure": "a calculated one, made by putting other elements into a structure from the Materials Project or the Crystallography Open Database and relaxing it with the learned potential PET-OMat"}, "ground_state": {"method": "r²SCAN+U", "program": "our DFT code", "energy_above_hull_meV_per_atom": 0, "magnetic_order": "ferromagnetic", "kind_of_order_is_decided_in_this_method": false}, "notes_on_the_results": {"notes": ["The remaining notes are on the crystal's structure and ground state.", "The magnetic order is undecided, since the lowest states are too close to rank with confidence.", "The gap depends on the order: in r²SCAN+U and on the same k-points, another state, with opposed spins and no net moment, has a gap that is 0.09 eV wider.", "The electrons with a U may settle in several states, and this is the lowest that a search found in this cell."]}, "run_times": {"this_property": ["Our DFT code, r²SCAN+U single point with density of states (13 atoms, 5×5×5 k-mesh, 1,452-point k-mesh for the density of states, spin-polarised): 63 s on 16 vCPUs (Intel Xeon)."]}}